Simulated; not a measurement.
{"formula": "La7Pd3", "space_group": "P6_3mc", "property": "orbital make-up of the electronic states", "method": {"name": "r²SCAN, with Löwdin's projections of the states", "program": "our DFT code", "known_error": "In our tests on 61 crystals, our DFT code and VASP agreed within 0.05 eV on a centre and 1 point on a share nine times in ten, but another choice of orbitals often changes a share by 10 to 60% of itself, and typically moves a centre by 0.1 eV, or by 0.3 for an early metal's d and 0.7 for a metal's p."}, "notes": ["Our DFT code projects the states on free atoms' orbitals, made orthogonal by Löwdin's method, and our own script averages over energy, so counts and shares are approximate.", "A shell's centre is the mean energy of the middle 80% of its filled states, over all its element's atoms, and its marks are the means around their 10% and 90% points. Its count includes its share of the bonds, so a formally empty shell has one too.", "Energies are from the Fermi level, and states are counted down to −12 eV, or −17 for La 5d. A shell may have gaps between its marks, so its centre is a mean and needn't be a level. Weight in a distant band can pull a mark far out, and the centre too.", "Densities of states are of both spins, and are converged to about 5%, except beside narrow peaks and in dips. Those at the Fermi level are averaged over about 0.1 eV, so beside a steep edge they take in its tail.", "The rest of the states lies in shells that aren't named, such as most elements' outer s, or in no orbital, as between the atoms. Most metals' empty p shells aren't projected on, so their neighbours' counts and shares take in part of that weight.", "The d shell of La is wide enough to take in part of the neighbours' states, so its weight in the filled states and at the Fermi level can be too high.", "The f shell of La is empty in the free atom, so its count is mixed in from other states, and its weight in the filled states and at the Fermi level depends much on the projection."], "structure": {"cell": {"a": 10.355, "c": 6.633}, "sites": [["La", "2b", "1/3", "2/3", 0], ["La", "6c", 0.1253, 0.8747, 0.215], ["La", "6c", 0.4634, 0.5366, 0.5159], ["Pd", "6c", 0.1883, 0.8117, 0.7599]], "relaxed_in": "r²SCAN", "starting_structure": "a calculated one from the Materials Project"}, "values": {"filled_shells": {"La 5d": {"electrons_per_atom": 2.2, "centre_eV": -1.33, "lower_mark_eV": -3.7, "upper_mark_eV": -0.2}, "La 4f": {"electrons_per_atom": 0.1, "centre_eV": -1.59, "lower_mark_eV": -3.7, "upper_mark_eV": -0.1}, "Pd 4d": {"electrons_per_atom": 9.2, "centre_eV": -3.6, "lower_mark_eV": -3.9, "upper_mark_eV": -3.3}}, "states_at_the_fermi_level_per_eV_per_atom": 1.04, "mean_states_per_eV_per_atom_in_ranges_from_the_fermi_level": {"−1.5 to 0 eV": 0.92, "−0.3 to 0 eV": 1.08, "0 to 0.3 eV": 1.03, "0 to 1.5 eV": 1.48}, "shares_at_the_fermi_level_percent": {"La 5d": 77, "La 4f": 7, "Pd 4d": 3, "the rest": 13}, "states_at_the_fermi_level_per_eV_per_atom_of_its_element": {"La 5d": 1.15, "La 4f": 0.11, "Pd 4d": 0.12}}, "ground_state": {"method": "r²SCAN", "program": "our DFT code", "energy_above_hull_meV_per_atom": 0, "magnetic_order": "none"}, "notes_on_the_results": {"notes": ["Within 1.5 eV of the Fermi level the density of states, per eV and atom and averaged over about 0.1 eV, is highest (2.24) at the upper end of that range. Within 1.5 eV of the Fermi level it is lowest (0.59) at the lower end of that range."]}, "run_times": {"this_property": ["Our DFT code, r²SCAN single point with density of states (20 atoms, 96 k-points, 640-point k-mesh for the density of states): 1.9 min on 16 vCPUs (AMD EPYC)."]}}